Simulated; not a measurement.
{"formula": "Ti2Bi", "space_group": "I4/mmm", "property": "relaxed structure and formation energy", "method": {"name": "r²SCAN", "program": "dft", "known_error": "On compounds other than oxides and halides in our tests, it missed measured formation enthalpies by 0.06 eV per atom and volumes by 1.6% on average. Its competing phases and elements may have used one too. Put on one zero, their energies agreed within 0.13 meV per atom in nine of ten, but about one magnetic run in fifty ended in another state."}, "notes": ["A learned potential took the relaxation's first steps, and DFT finished it. No distortion of lower symmetry was looked for, except any that an order of spins or orbitals brings, so the crystal may be unstable against one.", "The hull is built from a list of measured and predicted phases of these elements, in the same method. Most of those were relaxed by a learned potential and then loosely by DFT, which in a few left the potential's cell as it was.", "In our tests the cohesive energies of 22 transition metals missed by 0.4 eV per atom on average, and a compound carries its elements' errors in proportion.", "Without spin–orbit coupling, which lowers free atoms of Tl, Pb, Bi and Po, the cohesive energy is too high.", "The states at the Fermi level are averaged over about 0.1 eV.", "A label such as Ti1 counts that element's sites, in the structure's order.", "The formation energy is relative to ω-Ti (lower in r²SCAN than its usual form) and rhombohedral Bi.", "r²SCAN can give a metal moments that are too large, or that the real one lacks, and can choose the wrong order."], "values": {"formation_energy_eV_per_atom": -0.248, "energy_above_hull_meV_per_atom": 0, "cohesive_energy_eV_per_atom": 4.13, "band_gap_eV": 0.0, "states_at_fermi_level_per_eV_per_atom": 0.49, "unenhanced_sommerfeld_coefficient_mJ_per_K2_per_mol_of_atoms": 1.16, "density_g_per_cm3": 7.83, "volume_Å3_per_atom": 21.55, "magnetic_order": "antiferromagnetic", "kind_of_order_is_decided_in_this_method": true, "net_moment_μB_per_formula_unit": 0.0, "formation_energy_with_spin_orbit_eV_per_atom": -0.215, "band_gap_with_spin_orbit_eV": 0.0, "states_at_fermi_level_with_spin_orbit_per_eV_per_atom": 0.46, "dimensions_of_bonding": 3, "is_polar": false, "nearest_neighbours_Å": {"Ti–Ti": 2.82, "Ti–Bi": 2.99}, "neighbours": {"Ti1": "8 Ti (4 at 2.82 and 4 at 3.06 Å) and 4 Bi at 2.99 Å [cuboctahedron]", "Ti2": "4 Ti at 2.82 Å and 5 Bi (1 at 3.03 and 4 at 3.07 Å)", "Bi": "9 Ti (4 at 2.99, 1 at 3.03 and 4 at 3.07 Å)"}, "lowest_mixture_of_other_formulas": [{"formula": "Ti3Bi", "space_group": "C2/m", "share_of_atoms": 0.571, "formation_energy_eV_per_atom": -0.189, "structure_is_from": "our own calculations"}, {"formula": "Ti5Bi4", "space_group": "I4/m", "share_of_atoms": 0.429, "formation_energy_eV_per_atom": -0.259, "structure_is_from": "Alexandria"}], "energy_above_that_mixture_meV_per_atom": -29}, "structure": {"cell": {"a": 4.329, "c": 13.799}, "sites": [["Ti", "4c", 0, 0.5, 0], ["Ti", "4e", 0, 0, 0.1312], ["Bi", "4e", 0, 0, 0.3505]], "relaxed_in": "r²SCAN", "before_relaxation": {"source": "a calculated one from the Materials Project", "space_group": "I4/mmm", "cell": {"a": 4.161, "c": 14.24}, "sites": [["Ti", "4c", 0, 0.5, 0], ["Ti", "4e", 0, 0, 0.1466], ["Bi", "4e", 0, 0, 0.352]]}}, "notes_on_the_results": {"notes": ["The values with spin–orbit coupling rest on a further run, with no atom moved and the spins started along c. All the others leave it out. In our tests on four compounds of Pb, formation energies lay 0.12 eV per atom below measured enthalpies on average without the coupling, and 0.03 below with it. The coupling's change in the states at the Fermi level is only rough, above all near a band's edge, since its tetrahedra aren't corrected for the bands' curvature.", "Learned potentials relaxed some other structures of this formula and put them higher, and DFT didn't calculate them. The nearest are in space groups C2/m and P-62m, and are estimated to lie about 60 and 85 meV per atom higher.", "The relaxed crystal is itself among the listed phases, one from our own calculations."]}, "run_times": {"relaxation_and_ground_state": ["r²SCAN single point (6 atoms, 72 k-points, spin-polarised): 61 s on 4 vCPUs (Intel Xeon 6975P-C).", "r²SCAN relaxation, 5 runs (spin-polarised): from 11 s (6 atoms, 288 k-points, 4 steps) to 1.7 min (24 atoms, 80 k-points, 6 steps) on 16 vCPUs, summing to 3.4 min.", "r²SCAN single point, 14 runs: from 7 s (6 atoms, 400 k-points, light settings) to 28 s (12 atoms, 196 k-points, spin-polarised, light settings) on 4 vCPUs, summing to 3.8 min.", "r²SCAN single point, 9 runs (spin-polarised): from 11 s (12 atoms, 200 k-points, light settings) to 3.0 min (24 atoms, 288 k-points) on 16 vCPUs, summing to 6.5 min.", "r²SCAN single point with band energies (12 atoms, 576 k-points, bands at 166 k-points, spin-polarised): 47 s on 16 vCPUs (AMD EPYC).", "r²SCAN single point with density of states (12 atoms, 90 k-points, 720-point k-mesh for the density of states, spin-polarised): 23 s on 16 vCPUs (AMD EPYC).", "r²SCAN+SOC single point with density of states (12 atoms, 90 k-points, 720-point k-mesh for the density of states): 4.0 min on 16 vCPUs (AMD EPYC).", "Together these used 4.4 vCPU-hours."]}}